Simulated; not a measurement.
{"formula": "ErIrGe", "space_group": "Pnma", "property": "electric field gradients and quadrupole couplings", "method": {"name": "r²SCAN", "program": "our DFT code", "known_error": "These runs use's own PAW data, which differ from the ground state's."}, "notes": ["The gradients are for atoms at rest. Vzz is the tensor's principal value of largest size. A coupling is the size of eQVzz/h, for the isotope's tabulated quadrupole moment Q (Stone, IAEA, INDC(NDS)-0833, 2021).", "Spin–orbit coupling is left out, which can move the gradients at and beside Ir. In our tests it moved some heavy elements' by next to nothing, and Bi's in Bi₂Se₃ by over half.", "In our tests on five metals of lanthanides with 4f in the core, each relaxed in both codes, our DFT code's and VASP's gradients at atoms other than the lanthanide and Pt differed by up to a quarter, and small ones and their asymmetries by more.", "Any hyperfine field from the 4f moments of Er is left out.", "The remaining notes are on the crystal's structure and ground state.", "Er is calculated as trivalent, with its 4f electrons held in the core, so their moment and levels are left out. Its PAW file is pslibrary's, regenerated with an added f projector that was set by agreement with VASP.", "The ground state's values with spin–orbit coupling are our DFT code's without it, plus the changes that VASP finds in r²SCAN, since our DFT code can't add it with our PAW files that hold 4f electrons in the core."], "caution": "Some of these results are doubtful; see the notes after them.", "values": {"sites": {"Er": {"Vzz_1e21_V_per_m2": null}, "Ir": {"Vzz_1e21_V_per_m2": 13.9, "asymmetry": 0.96, "Vzz_axis": "at 19° to its shortest bond (to Ge)", "isotope": "191Ir", "quadrupole_coupling_size_MHz": 275, "highest_NQR_line_MHz": 157}, "Ge": {"Vzz_1e21_V_per_m2": 4.57, "asymmetry": 0.51, "isotope": "73Ge", "quadrupole_coupling_size_MHz": 21.7, "highest_NQR_line_MHz": 3.53}}}, "structure": {"cell": {"a": 6.787, "b": 4.258, "c": 7.554}, "sites": [["Er", "4c", 0.006, 0.25, 0.1921], ["Ir", "4c", 0.1603, 0.25, 0.5637], ["Ge", "4c", 0.2908, 0.25, 0.888]], "relaxed_in": "r²SCAN", "starting_structure": "a calculated one from the Materials Project"}, "ground_state": {"method": "r²SCAN", "program": "our DFT code", "energy_above_hull_meV_per_atom": 0, "magnetic_order_without_4f_moments": "none"}, "notes_on_the_results": {"notes": ["In 10²¹ V/m², Vzz comes out as −8.66 (asymmetry 0.46) at Er. That isn't given as a value, since the 4f electrons are frozen as a round shell, which leaves out their own gradient.", "By Löwdin's projections in our DFT code, Ir's d orbitals hold 8.06 electrons, and dxy + dx²−y² − (dxz + dyz)/2 − dz² is +0.08, with z along the axis of Vzz. These counts move charge from anions to cations, so they compare only between sites with like neighbours, and to about 0.03 electron. A positive imbalance makes Vzz more positive, but uneven p orbitals, which aren't counted, often outweigh it.", "The gradient at Ir is less sure than the known error says.", "At Ge, a coarser mesh of k-points may change the gradient by up to a quarter, or by 0.04 × 10²¹ V/m² where it is small.", "Where the asymmetry is near 1, Vzz's sign and axis say little."]}, "run_times": {"this_property": ["Our DFT code, r²SCAN single point with electric field gradients (12 atoms, 840 k-points): 80 s on 4 vCPUs (Intel Xeon).", "Our DFT code, r²SCAN single point with electric field gradients on a coarser k-mesh as a check (12 atoms, 400 k-points): 33 s on 4 vCPUs (Intel Xeon).", "Our DFT code, r²SCAN single point (12 atoms, 400 k-points): 42 s on 4 vCPUs (AMD EPYC).", "Together these used 10 vCPU-minutes."]}}